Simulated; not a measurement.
{"formula": "In2GaF5", "space_group": "C2/c", "property": "point defect", "of": {"defect": "In vacancy"}, "method": {"name": "r²SCAN+rVV10 supercell at one k-point, searched from several starting structures in PBEsol, corrected for its size, and set against HSE06's band edges", "program": "VASP 6.6.1, with our DFT code for the band edges and the permittivity, and pydefect 0.10.1 for the correction"}, "notes": ["Charges from +1 to −1 were calculated, in a supercell of 80 atoms whose images lie 10.8 Å apart. There, at one mean-value k-point, away from Γ, VASP relaxed seven defect structures with PBEsol, and then, with r²SCAN+rVV10, the best at each charge that the defect held. A relaxation stops, often at its first step in the second functional, once it is predicted to gain under 4 meV more in the first or 8 meV in the second, and that gain is counted. One that runs out of steps may have up to 50 meV left. The size correction (after Kumagai and Oba) uses a static permittivity of 12 to 40 by axis.", "The remaining notes are on the crystal's structure and ground state.", "The gap of a halide in r²SCAN+rVV10 is typically 25 to 35% too narrow, by our tests."], "caution": "Some of these results are doubtful; see the notes after them.", "values": {"stable_charges": null, "transition_levels": null, "formation_energy_with_fermi_level_at_valence_band_top_eV": null, "formation_energy_with_fermi_level_in_mid_gap_eV": null}, "structure": {"cell": {"a": 17.785, "b": 4.967, "c": 7.229, "beta": 123.61}, "sites": [["In", "8f", 0.1591, 0.5361, 0.5122], ["Ga", "4a", 0, 0, 0], ["F", "4e", 0, 0.8447, 0.25], ["F", "8f", 0.062, 0.3107, 0.1622], ["F", "8f", 0.111, 0.1574, 0.6039]], "relaxed_in": "r²SCAN+rVV10", "starting_structure": "a calculated one from the Alexandria database"}, "ground_state": {"method": "r²SCAN+rVV10", "program": "our DFT code", "energy_above_hull_meV_per_atom": 35, "magnetic_order": "none"}, "notes_on_the_results": {"notes": ["The band edges are HSE06's, by our DFT code, 2.9 eV apart. Aligned by the mean electrostatic potential, HSE06's valence-band top lies 0.22 eV below r²SCAN+rVV10's, and its conduction-band bottom 0.29 eV above r²SCAN+rVV10's, whose gap is 2.39 eV with the supercell's settings. Unless it is said below, a deep level stays put while those edges move, so its depth changes by that edge's shift.", "The defect's levels aren't settled, since at a charge of +1 the whole cell rearranged. Started from the same rearrangement, the perfect supercell gains nothing that matters in PBEsol, so the rearrangement is the defect's own, and reaches too far for this cell.", "The study goes on without counting those runs of the defect, so none of the numbers below is settled. As the Fermi level rises through the gap, the defect's charge goes from 0 to −1. (0/−1) lies 1.01 eV above the valence-band top and 1.90 eV below the conduction-band bottom: its hole traps itself on a single In (one with 2 F neighbours). That comes from the closed shell's own orbital, counted from the band edge, which avoids the self-interaction that spreads such a carrier. This level moves with that edge, so HSE06's shift is no part of its depth. A missing state could only deepen the acceptor level.", "At a charge of −1, its 3 nearest F (at first 2.31 to 2.61 Å away) move about 0.1 Å outwards. At a charge of 0 the defect has the trapped hole. 59% of its orbital is on one In, with 6% on one F nearby. The In's 2 bonds to F, of 2.24 to 2.47 Å, shorten by between 0.12 and 0.18 Å. The In moves 0.53 Å relative to those neighbours.", "Formation energy, not settled: 0.53 eV with the Fermi level in mid-gap (0.97 eV at the valence-band top and −0.93 eV at the conduction-band bottom), under the conditions of growth that favour the defect most, with a chemical potential, counted from the element at 0 K, of 0.00 eV for In, in equilibrium with elemental In. Where the energy is below zero, the defect would form until it had moved the Fermi level. These energies put the crystal 35 meV per atom above its competing phases of other formulas, so it is taken as level with them, which narrows the chemical potentials' range or fixes them.", "At a charge of 0 the defect can capture an electron from the conduction-band bottom, which frees 1.90 eV. Its luminescence isn't settled, since its levels aren't, so these numbers are only for information. The atoms then move, by 7.0 amu^½ Å in mass-weighted distance, and give 1.18 eV to phonons, so the emission peaks at 0.71 eV. Of that relaxation, 0.35 eV is the correction for the cell's size, mostly for the ions' polarisation beyond it. The motion and its forces are only those within the cell. By the forces that set off that motion, the phonons' mean energy is 35 meV, and so the Huang–Rhys factor is 34. That makes the band 0.48 eV wide at half its height in the cold, and 0.62 eV at 300 K. The two states' parabolas cross 0.11 eV up, which is the classical barrier to capture without light. Any error in HSE06's gap passes into these energies.", "At a charge of +1 at least one starting structure didn't settle, or rearranged the whole cell, and is left out.", "These further numbers aren't settled. A state at a charge of +1 isn't counted, since the whole cell rearranged. If it is counted, then by r²SCAN+rVV10's own states, at +1, 0 and −1, without the trapped one, (+1/−1) lies 0.77 eV above the valence-band top.", "The remaining notes are on the crystal's structure and ground state.", "The crystal's relaxation moved far from the starting structure."], "on_the_method": {"known_error": "This sort of defect wasn't checked systematically, but donors' levels deeper than 0.1 eV were 0.4 eV from measured ones on average, and anion vacancies' 0.6 eV; formation energies were 0.5 eV off for Schottky and Frenkel pairs, nearly all in halides, and a like calculation of neutral oxygen vacancies was 0.8 eV off."}}, "run_times": {"this_property": ["Our DFT code, r²SCAN single point (16 atoms, 50 k-points): 10 s on 4 vCPUs (AMD EPYC).", "Our DFT code, r²SCAN single point (16 atoms, 160 k-points): 9 s on 16 vCPUs (AMD EPYC).", "Our DFT code, r²SCAN single point with band energies (16 atoms, 50 k-points, bands at 102 k-points): 12 s on 16 vCPUs (AMD EPYC).", "Our DFT code, r²SCAN single point with band energies, 2 runs (16 atoms, 50 k-points): 13 s (bands at 17 k-points) and 16 s (bands at 31 k-points) on 4 vCPUs (AMD EPYC).", "Our DFT code, HSE06 single point with band energies (16 atoms, 50 k-points, bands at 4 k-points): 2.8 min on 16 vCPUs (AMD EPYC).", "Our DFT code, r²SCAN single point with band energies (16 atoms, 72 k-points, bands at 4 k-points): 13 s on 4 vCPUs (AMD EPYC).", "Our DFT code, r²SCAN DFPT Γ-point phonons, permittivity and Born charges with their ground state (16 atoms, 72 k-points, further k-points of its own for the field's response): 65 s on 16 vCPUs (AMD EPYC).", "pydefect, finite-size charge corrections, 12 runs: 2 to 3 s each on 4 vCPUs (AMD EPYC), summing to 34 s.", "Its runs, timed or not, include those on the perfect crystal, and any on an element, but not those behind its hull of competing phases."]}}